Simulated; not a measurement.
{"series": "Responses to fields and strains: AlN with n Y on cation sites, in a cell of 48 formula units, with the dopants in quasi-random arrangement 2, stress-free", "what_changes": "the number n", "about": "These values are gathered from the members' own records, and the series may have further members that aren't given here. A pair of members is compared in the methods that have both. The methods disagree on it if two put it in opposite orders, each by more than any stated margin, and it's otherwise too close to tell if one is within that margin. Signs are counted likewise. A percentage is null where the mean size is within the margin. Agreement between methods doesn't show that they're right.", "quantities": [{"quantity": "the wurtzite phase's static permittivity along c", "methods_and_checks": ["DFT, for one domain at 0 K, from structures that the learned potential PET-MAD proposed. Each functional has its own relaxations. Against measurements, the static permittivity of stress-free cells in r²SCAN+rVV10 had errors of −35 to +15% (9 values) in AlN and its alloys."], "members": [{"member": "n = 0 (Al48N48)", "r²SCAN+rVV10": 9.15, "r²SCAN": 9.17, "PBEsol": 9.79, "LDA": 9.53, "HSE06": 9.15}, {"member": "n = 4 (Al44Y4N48)", "r²SCAN+rVV10": 10.15, "r²SCAN": 10.17, "PBEsol": 10.85, "LDA": 10.57, "HSE06": 10.13}, {"member": "n = 8 (Al40Y8N48)", "r²SCAN+rVV10": 11.0, "r²SCAN": 11.04, "PBEsol": 11.77, "LDA": 11.48, "HSE06": 10.98}, {"member": "n = 12 (Al36Y12N48)", "r²SCAN+rVV10": 12.2, "r²SCAN": 12.24, "PBEsol": 13.0, "LDA": 12.71, "HSE06": 12.15}], "agreement": {"margin": 0.05, "all methods": {"on_each_member's_sign": {"agree": 4, "disagree": 0}, "on_each_pair's_order": {"agree": 6, "disagree": 0}}, "r²SCAN against r²SCAN+rVV10": {"on_each_member's_sign": {"agree": 4, "disagree": 0}, "on_each_pair's_order": {"agree": 6, "disagree": 0}, "mean_difference": 0.03, "mean_absolute_difference_as_percent_of_the_mean_size": 0.3, "mean_absolute_difference_in_changes_between_members_as_percent_of_their_mean_size": 0.8}, "PBEsol against r²SCAN+rVV10": {"on_each_member's_sign": {"agree": 4, "disagree": 0}, "on_each_pair's_order": {"agree": 6, "disagree": 0}, "mean_difference": 0.727, "mean_absolute_difference_as_percent_of_the_mean_size": 6.8, "mean_absolute_difference_in_changes_between_members_as_percent_of_their_mean_size": 5.5}, "LDA against r²SCAN+rVV10": {"on_each_member's_sign": {"agree": 4, "disagree": 0}, "on_each_pair's_order": {"agree": 6, "disagree": 0}, "mean_difference": 0.448, "mean_absolute_difference_as_percent_of_the_mean_size": 4.2, "mean_absolute_difference_in_changes_between_members_as_percent_of_their_mean_size": 4.5}, "HSE06 against r²SCAN+rVV10": {"on_each_member's_sign": {"agree": 4, "disagree": 0}, "on_each_pair's_order": {"agree": 6, "disagree": 0}, "mean_difference": -0.0225, "mean_absolute_difference_as_percent_of_the_mean_size": 0.2, "mean_absolute_difference_in_changes_between_members_as_percent_of_their_mean_size": 1.5}}}, {"quantity": "the wurtzite phase's e33, in C/m²", "methods_and_checks": ["DFT, for one domain at 0 K, from structures that the learned potential PET-MAD proposed. Each functional has its own relaxations. Against measurements, the constants e of stress-free cells in r²SCAN+rVV10 had errors of −13 to +24% (14 values) in AlN and its alloys."], "members": [{"member": "n = 0 (Al48N48)", "r²SCAN+rVV10": 1.51, "r²SCAN": 1.46, "PBEsol": 1.59, "LDA": 1.64, "HSE06": 1.53}, {"member": "n = 4 (Al44Y4N48)", "r²SCAN+rVV10": 1.69, "r²SCAN": 1.64, "PBEsol": 1.78, "LDA": 1.85, "HSE06": 1.72}, {"member": "n = 8 (Al40Y8N48)", "r²SCAN+rVV10": 1.76, "r²SCAN": 1.71, "PBEsol": 1.87, "LDA": 1.93, "HSE06": 1.79}, {"member": "n = 12 (Al36Y12N48)", "r²SCAN+rVV10": 1.97, "r²SCAN": 1.91, "PBEsol": 2.09, "LDA": 2.17, "HSE06": 2.0}], "agreement": {"margin": 0.015, "all methods": {"on_each_member's_sign": {"agree": 4, "disagree": 0}, "on_each_pair's_order": {"agree": 6, "disagree": 0}}, "r²SCAN against r²SCAN+rVV10": {"on_each_member's_sign": {"agree": 4, "disagree": 0}, "on_each_pair's_order": {"agree": 6, "disagree": 0}, "mean_difference": -0.0525, "mean_absolute_difference_as_percent_of_the_mean_size": 3.0, "mean_absolute_difference_in_changes_between_members_as_percent_of_their_mean_size": 2.1}, "PBEsol against r²SCAN+rVV10": {"on_each_member's_sign": {"agree": 4, "disagree": 0}, "on_each_pair's_order": {"agree": 6, "disagree": 0}, "mean_difference": 0.1, "mean_absolute_difference_as_percent_of_the_mean_size": 5.8, "mean_absolute_difference_in_changes_between_members_as_percent_of_their_mean_size": 9.7}, "LDA against r²SCAN+rVV10": {"on_each_member's_sign": {"agree": 4, "disagree": 0}, "on_each_pair's_order": {"agree": 6, "disagree": 0}, "mean_difference": 0.165, "mean_absolute_difference_as_percent_of_the_mean_size": 9.5, "mean_absolute_difference_in_changes_between_members_as_percent_of_their_mean_size": 15.2}, "HSE06 against r²SCAN+rVV10": {"on_each_member's_sign": {"agree": 4, "disagree": 0}, "on_each_pair's_order": {"agree": 6, "disagree": 0}, "mean_difference": 0.0275, "mean_absolute_difference_as_percent_of_the_mean_size": 1.6, "mean_absolute_difference_in_changes_between_members_as_percent_of_their_mean_size": 2.1}}}, {"quantity": "the wurtzite phase's d33 with its plane clamped, in pm/V", "methods_and_checks": ["DFT, for one domain at 0 K, from structures that the learned potential PET-MAD proposed. Each functional has its own relaxations. Against measurements, the constants d of stress-free cells in r²SCAN+rVV10 had errors of −22 to +28% (9 values) in AlN and its alloys."], "members": [{"member": "n = 0 (Al48N48)", "r²SCAN+rVV10": 3.92, "r²SCAN": 3.81, "PBEsol": 4.48, "LDA": 4.43, "HSE06": 4.02}, {"member": "n = 4 (Al44Y4N48)", "r²SCAN+rVV10": 5.18, "r²SCAN": 5.03, "PBEsol": 5.92, "LDA": 5.88, "HSE06": 5.33}, {"member": "n = 8 (Al40Y8N48)", "r²SCAN+rVV10": 6.0, "r²SCAN": 5.84, "PBEsol": 6.97, "LDA": 6.9, "HSE06": 6.21}, {"member": "n = 12 (Al36Y12N48)", "r²SCAN+rVV10": 7.87, "r²SCAN": 7.61, "PBEsol": 9.13, "LDA": 9.05, "HSE06": 8.06}], "agreement": {"margin": 0.05, "all methods": {"on_each_member's_sign": {"agree": 4, "disagree": 0}, "on_each_pair's_order": {"agree": 6, "disagree": 0}}, "r²SCAN against r²SCAN+rVV10": {"on_each_member's_sign": {"agree": 4, "disagree": 0}, "on_each_pair's_order": {"agree": 6, "disagree": 0}, "mean_difference": -0.17, "mean_absolute_difference_as_percent_of_the_mean_size": 3.0, "mean_absolute_difference_in_changes_between_members_as_percent_of_their_mean_size": 3.6}, "PBEsol against r²SCAN+rVV10": {"on_each_member's_sign": {"agree": 4, "disagree": 0}, "on_each_pair's_order": {"agree": 6, "disagree": 0}, "mean_difference": 0.883, "mean_absolute_difference_as_percent_of_the_mean_size": 15.4, "mean_absolute_difference_in_changes_between_members_as_percent_of_their_mean_size": 18.4}, "LDA against r²SCAN+rVV10": {"on_each_member's_sign": {"agree": 4, "disagree": 0}, "on_each_pair's_order": {"agree": 6, "disagree": 0}, "mean_difference": 0.823, "mean_absolute_difference_as_percent_of_the_mean_size": 14.3, "mean_absolute_difference_in_changes_between_members_as_percent_of_their_mean_size": 17.4}, "HSE06 against r²SCAN+rVV10": {"on_each_member's_sign": {"agree": 4, "disagree": 0}, "on_each_pair's_order": {"agree": 6, "disagree": 0}, "mean_difference": 0.163, "mean_absolute_difference_as_percent_of_the_mean_size": 2.8, "mean_absolute_difference_in_changes_between_members_as_percent_of_their_mean_size": 2.9}}}, {"quantity": "the wurtzite phase's thickness coupling kt², in %", "methods_and_checks": ["DFT, for one domain at 0 K, from structures that the learned potential PET-MAD proposed. Each functional has its own relaxations. Against measurements, the coupling of stress-free cells in r²SCAN+rVV10 had errors of −4 to +94% (7 values) in AlN and its alloys."], "members": [{"member": "n = 0 (Al48N48)", "r²SCAN+rVV10": 6.8, "r²SCAN": 6.4, "PBEsol": 7.6, "LDA": 7.9, "HSE06": 7.1}, {"member": "n = 4 (Al44Y4N48)", "r²SCAN+rVV10": 8.9, "r²SCAN": 8.4, "PBEsol": 9.9, "LDA": 10.4, "HSE06": 9.3}, {"member": "n = 8 (Al40Y8N48)", "r²SCAN+rVV10": 9.8, "r²SCAN": 9.3, "PBEsol": 11.1, "LDA": 11.6, "HSE06": 10.3}, {"member": "n = 12 (Al36Y12N48)", "r²SCAN+rVV10": 12.6, "r²SCAN": 11.8, "PBEsol": 14.2, "LDA": 14.8, "HSE06": 13.0}], "agreement": {"margin": 0.15, "all methods": {"on_each_member's_sign": {"agree": 4, "disagree": 0}, "on_each_pair's_order": {"agree": 6, "disagree": 0}}, "r²SCAN against r²SCAN+rVV10": {"on_each_member's_sign": {"agree": 4, "disagree": 0}, "on_each_pair's_order": {"agree": 6, "disagree": 0}, "mean_difference": -0.55, "mean_absolute_difference_as_percent_of_the_mean_size": 5.8, "mean_absolute_difference_in_changes_between_members_as_percent_of_their_mean_size": 6.6}, "PBEsol against r²SCAN+rVV10": {"on_each_member's_sign": {"agree": 4, "disagree": 0}, "on_each_pair's_order": {"agree": 6, "disagree": 0}, "mean_difference": 1.17, "mean_absolute_difference_as_percent_of_the_mean_size": 12.3, "mean_absolute_difference_in_changes_between_members_as_percent_of_their_mean_size": 14.8}, "LDA against r²SCAN+rVV10": {"on_each_member's_sign": {"agree": 4, "disagree": 0}, "on_each_pair's_order": {"agree": 6, "disagree": 0}, "mean_difference": 1.65, "mean_absolute_difference_as_percent_of_the_mean_size": 17.3, "mean_absolute_difference_in_changes_between_members_as_percent_of_their_mean_size": 19.7}, "HSE06 against r²SCAN+rVV10": {"on_each_member's_sign": {"agree": 4, "disagree": 0}, "on_each_pair's_order": {"agree": 6, "disagree": 0}, "mean_difference": 0.4, "mean_absolute_difference_as_percent_of_the_mean_size": 4.2, "mean_absolute_difference_in_changes_between_members_as_percent_of_their_mean_size": 3.3}}}, {"quantity": "the wurtzite phase's C33, in GPa", "methods_and_checks": ["DFT, for one domain at 0 K, from structures that the learned potential PET-MAD proposed. Each functional has its own relaxations. Against measurements, the stiffness of stress-free cells in r²SCAN+rVV10 had errors of −16 to +14% (19 values) in AlN and its alloys."], "members": [{"member": "n = 0 (Al48N48)", "r²SCAN+rVV10": 384.0, "r²SCAN": 384.0, "PBEsol": 354.0, "LDA": 371.0, "HSE06": 381.0}, {"member": "n = 4 (Al44Y4N48)", "r²SCAN+rVV10": 327.0, "r²SCAN": 327.0, "PBEsol": 300.0, "LDA": 314.0, "HSE06": 323.0}, {"member": "n = 8 (Al40Y8N48)", "r²SCAN+rVV10": 293.0, "r²SCAN": 292.0, "PBEsol": 268.0, "LDA": 280.0, "HSE06": 289.0}, {"member": "n = 12 (Al36Y12N48)", "r²SCAN+rVV10": 251.0, "r²SCAN": 251.0, "PBEsol": 229.0, "LDA": 239.0, "HSE06": 248.0}], "agreement": {"margin": 1.5, "all methods": {"on_each_member's_sign": {"agree": 4, "disagree": 0}, "on_each_pair's_order": {"agree": 6, "disagree": 0}}, "r²SCAN against r²SCAN+rVV10": {"on_each_member's_sign": {"agree": 4, "disagree": 0}, "on_each_pair's_order": {"agree": 6, "disagree": 0}, "mean_difference": -0.25, "mean_absolute_difference_as_percent_of_the_mean_size": 0.1, "mean_absolute_difference_in_changes_between_members_as_percent_of_their_mean_size": 0.7}, "PBEsol against r²SCAN+rVV10": {"on_each_member's_sign": {"agree": 4, "disagree": 0}, "on_each_pair's_order": {"agree": 6, "disagree": 0}, "mean_difference": -26.0, "mean_absolute_difference_as_percent_of_the_mean_size": 8.3, "mean_absolute_difference_in_changes_between_members_as_percent_of_their_mean_size": 6.0}, "LDA against r²SCAN+rVV10": {"on_each_member's_sign": {"agree": 4, "disagree": 0}, "on_each_pair's_order": {"agree": 6, "disagree": 0}, "mean_difference": -12.8, "mean_absolute_difference_as_percent_of_the_mean_size": 4.1, "mean_absolute_difference_in_changes_between_members_as_percent_of_their_mean_size": 0.7}, "HSE06 against r²SCAN+rVV10": {"on_each_member's_sign": {"agree": 4, "disagree": 0}, "on_each_pair's_order": {"agree": 6, "disagree": 0}, "mean_difference": -3.5, "mean_absolute_difference_as_percent_of_the_mean_size": 1.1, "mean_absolute_difference_in_changes_between_members_as_percent_of_their_mean_size": 0.9}}}]}